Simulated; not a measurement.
{"formula": "Cu2CdSnTeS3", "space_group": "I-42m", "property": "random alloy", "of": {"alloy": "Cu2CdSn(Te1-xSx)4", "x": 0.75}, "method": {"name": "r²SCAN+rVV10 on a special quasirandom cell of 80 atoms, at 0 K and without the entropy of mixing; the gap is HSE06's without spin–orbit coupling, self-consistent on one k-point, plus what a dense mesh adds in the end members, and with degenerate band edges averaged", "program": "The DFT code, and icet 4.0 for the arrangement", "known_error": "In our tests on 80 compounds of Cu or Ag, HSE06 missed the measured gap by 0.35 eV on average, and was usually too narrow; in 15 alloys, mostly of tetrahedral semiconductors, its bowing was 0.2 eV off on average."}, "notes": ["The distances are means over each shared site's 4 nearest atoms."], "values": {"band_gap_eV": 0.89, "band_gap_with_spin_orbit_eV": 0.86, "gap_type": "direct", "valence_top_at": "Γ", "conduction_bottom_at": "Γ", "bowing_at_this_x_eV": 0.54, "bowing_with_spin_orbit_eV": 0.34, "end_members_gaps_in_this_structure_eV": {"Cu2CdSnTe4": 0.71, "Cu2CdSnS4": 1.09}, "mixing_energy_meV_per_atom": 26.3, "interaction_parameter_eV_per_shared_site": 0.28, "formation_energy_eV_per_atom": -0.428, "density_g_per_cm3": 5.28, "volume_Å3_per_atom": 22.87, "volume_above_vegards_law_percent": -0.2, "mean_nearest_neighbour_distances_Å": {"Cu–Te": 2.57, "Cu–S": 2.31, "Cd–Te": 2.78, "Cd–S": 2.55, "Sn–Te": 2.73, "Sn–S": 2.46}}, "structure": {"cell": {"a": 5.713, "c": 11.215}, "sites": [["Cu", "4d", 0, 0.5, 0.25], ["Cd", "2a", 0, 0, 0], ["Sn", "2b", 0, 0, 0.5], [{"Te": 0.25, "S": 0.75}, "8i", 0.2437, 0.2437, 0.3594]], "relaxed_in": "r²SCAN+rVV10", "starting_structure": "one between the relaxed Cu2CdSnTe4 and Cu2CdSnS4, both begun in the structure of Cu2CdSnTe4, which is a calculated one from the Materials Project"}, "ground_state": {"method": "r²SCAN+rVV10", "program": "dft", "energy_above_hull_meV_per_atom": 39}, "notes_on_the_results": {"notes": ["The gap with spin–orbit coupling is HSE06's, less the 0.03 eV that the coupling takes from r²SCAN+rVV10's gap in this cell.", "Among measured and predicted phases the hull is of Cu3SnS4 (I-42m), CdTe (F-43m), CdS (P6_3mc) and SnTe (Fm-3m), and lies 13 meV per atom below the end members in this structure, from which the mixing energy is taken.", "The structure is the supercell's average, in Cu2CdSnTe4's symmetry, and the atoms lie up to 0.41 Å from its sites. A learned potential took the relaxation's first steps, and DFT finished it.", "The formation energy is relative to fcc Cu, hcp Cd, grey Sn, orthorhombic S₈ and trigonal Te."]}, "run_times": {"this_property": ["r²SCAN+rVV10 single point, 6 runs (8 atoms): from 6 s (75 k-points, light settings) to 16 s (36 k-points, spin-polarised) on 4 vCPUs (AMD EPYC), summing to 62 s.", "r²SCAN+rVV10 relaxation (8 atoms, 75 k-points, 5 steps): 17 s on 4 vCPUs (AMD EPYC).", "r²SCAN+rVV10 single point with band energies, 3 runs (8 atoms, 5×5×5 k-mesh): from 8 s (bands at 7 k-points) to 16 s (bands at 61 k-points) on 4 vCPUs (AMD EPYC), summing to 35 s.", "r²SCAN+rVV10+SOC single point with band energies (8 atoms, 75 k-points, bands at 8 k-points): 18 s on 16 vCPUs (AMD EPYC).", "r²SCAN+rVV10+SOC single point with density of states (8 atoms, 75 k-points, 600-point k-mesh for the density of states): 4.4 min on 4 vCPUs (Intel Xeon 6975P-C).", "The learned potential PET-MAD, first guess at the structure, which DFT may not use (8 atoms): 10 s on 4 vCPUs (Intel Xeon).", "r²SCAN+rVV10 single point, 7 runs (8 atoms): from 6 s (256 k-points) to 26 s (80 k-points) on 4 vCPUs (AMD EPYC), summing to 93 s.", "r²SCAN+rVV10 relaxation (8 atoms, 147 k-points, 5 steps): 19 s on 4 vCPUs (AMD EPYC).", "r²SCAN+rVV10 relaxation (80 atoms, 2×2×2 k-mesh, 5 steps): 1.9 min on 16 vCPUs (AMD EPYC).", "r²SCAN+rVV10 single point with band energies, 5 runs (8 atoms): from 8 s (10 k-points, bands at 3 k-points) to 22 s (147 k-points, bands at 90 k-points) on 4 vCPUs (AMD EPYC), summing to 68 s.", "r²SCAN+rVV10 single point with band energies (80 atoms, 1 k-point, bands at 1 k-point): 21 s on 16 vCPUs (AMD EPYC).", "The learned potential PET-MAD, relaxations of the shaken end members, with the choice of their supercell (80 atoms): 51 s on 4 vCPUs (Intel Xeon).", "HSE06 single point with band energies, 4 runs (8 atoms, bands at 3 k-points): from 18 s (75 k-points) to 29 s (5×5×5 k-mesh) on 16 vCPUs (AMD EPYC), summing to 88 s.", "icet and the learned potential PET-MAD, search for a special quasirandom structure, and its relaxation to start DFT from (80 atoms): 41 s on 4 vCPUs (Intel Xeon).", "r²SCAN+rVV10+SOC single point with band energies, 2 runs (8 atoms, 10 k-points, bands at 3 k-points): 17 to 29 s each on 4 vCPUs (AMD EPYC).", "r²SCAN+rVV10+SOC single point with band energies (80 atoms, 1 k-point, bands at 1 k-point): 72 s on 16 vCPUs (AMD EPYC).", "HSE06 single point with unfolded bands (80 atoms, 1 k-point, bands at 1 k-point): 23 min on 16 vCPUs (AMD EPYC).", "Together these used 8.3 vCPU-hours.", "Of these, the runs added for a random alloy's supercell (methods run: r²SCAN+rVV10, a learned potential, HSE06, r²SCAN+rVV10+SOC) used 8.0 vCPU-hours.", "A calculation may also rest on runs that weren't added for it.", "Its runs, timed or not, include those on its pure end members."]}}